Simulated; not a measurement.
{"formula": "Cd2MnPuO6", "space_group": "R-3", "property": "Bader charges", "method": {"name": "r²SCAN+U (U = 1.7 eV on Mn and 1 eV on Pu), with Bader's analysis of the density", "program": "our DFT code", "known_error": "In our tests on over 100 crystals, our DFT code's and VASP's mean charges of an element differed by 0.01 e in the median, and by about 0.3 e at most, in perchlorates, where our DFT code's match a calculation with all the electrons."}, "notes": ["A Bader charge is not an oxidation state: in a salt it's usually smaller, and in an alloy it also counts how the atoms share the space.", "Our own script averages the atoms' charges, and gives any maximum of the density on a bond between two like atoms of a non-metal or metalloid to those atoms.", "The values leave out spin–orbit coupling.", "The remaining notes are on the crystal's structure and ground state.", "In our tests on oxides, the gap in r²SCAN with a U missed measured ones by 0.5 eV on average, and was about as often too wide as too narrow.", "With spin–orbit coupling a gap in r²SCAN+U is usually too narrow, so it needn't be nearer the real one than the gap without.", "r²SCAN+U can choose the wrong magnetic order, or give one to a crystal that really has none."], "caution": "The crystal's structure or ground state is in some doubt; see the notes after the results.", "values": {"mean_charges_e": {"Cd": 1.29, "Mn": 2.03, "Pu": 2.46, "O": -1.18}, "mean_basin_volumes_Å3": {"Cd": 15.0, "Mn": 6.8, "Pu": 15.5, "O": 12.3}}, "structure": {"cell": {"a": 5.467, "c": 14.632}, "sites": [["Cd", "6c", 0, 0, 0.2747], ["Mn", "3a", 0, 0, 0], ["Pu", "3b", 0, 0, 0.5], ["O", "18f", -0.0196, 0.3877, 0.2589]], "relaxed_in": "r²SCAN+U (U = 1.7 eV on Mn and 1 eV on Pu)", "starting_structure": "a calculated one from the Alexandria database"}, "ground_state": {"method": "r²SCAN+U", "program": "our DFT code", "energy_above_hull_meV_per_atom": 123, "magnetic_order": "ferromagnetic", "kind_of_order_is_decided_in_this_method": false}, "notes_on_the_results": {"notes": ["The remaining notes are on the crystal's structure and ground state.", "The ground state's moments on plutonium are the spins alone, without the orbital moments that spin–orbit coupling brings. The real moments on plutonium, and their order, may be quite different, or they may vanish.", "The magnetic order is undecided, since the lowest states are too close to rank with confidence.", "The gap depends on the order: in r²SCAN+U and on the same k-points, another state, with opposed spins and no net moment, has a gap that is 0.21 eV wider."]}, "run_times": {"this_property": ["Our DFT code, r²SCAN+U single point with Bader charges (10 atoms, 400 k-points, spin-polarised): 29 s on 16 vCPUs (Intel Xeon)."]}}